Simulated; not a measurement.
{"formula": "CsNdO2", "space_group": "P6_3/mmc", "property": "elastic stiffness", "method": {"name": "r²SCAN, from the stresses under strains of about 1% with the atoms relaxed, at 0 K", "program": "our DFT code", "known_error": "In our tests of r²SCAN on semiconductors and insulators without moments, the bulk modulus was typically 6% from the measured one (167 crystals), and the shear modulus 4%, mostly too high (57)."}, "notes": ["The constants are the independent ones, in Voigt's notation, with x along a and y in the plane of a and b.", "The first three moduli are a polycrystal's, as Hill's means of Reuss's and Voigt's bounds, and they give the sound speeds and the Debye temperature. The hydrostatic bulk modulus is a single crystal's, in the limit of zero pressure. The minimum conductivity is Cahill's estimate of what vibrations alone would carry in the same solid fully disordered, at high temperature, and isn't the crystal's.", "An elastically stable crystal can still have unstable vibrations.", "With 4f held in the core, any softening from those electrons' order or their response to a strain is left out. In our tests on 19 such crystals of trivalent lanthanides, eight of them elements, the bulk modulus was typically 4% from the measured one.", "The remaining notes are on the crystal's structure and ground state.", "Nd is calculated as trivalent, with its 4f electrons held in the core, so their moment and levels are left out. Its PAW file is pslibrary's, regenerated with an added f projector that was set by agreement with VASP.", "The gap in r²SCAN is usually too narrow, but the 4f levels that are left out, above all Pr's and Tb's, can really lie inside a wide gap, and make the real one narrower still."], "caution": "The crystal's structure or ground state is in some doubt; see the notes after the results.", "values": {"bulk_modulus_GPa": 76.4, "shear_modulus_GPa": 36.7, "young_modulus_GPa": 95.0, "poisson_ratio": 0.29, "elastically_stable": true, "elastic_constants_GPa": {"C11": 168, "C12": 54.9, "C13": 32.4, "C33": 125, "C44": 19.2}, "density_g_per_cm3": 6.34, "hydrostatic_bulk_modulus_GPa": 75.0, "bulk_modulus_bounds_GPa": [75.0, 77.8], "shear_modulus_bounds_GPa": [31.7, 41.7], "universal_anisotropy_index": 1.6, "bulk_over_shear_modulus": 2.08, "young_moduli_along_x_y_z_GPa": [146, 146, 116], "linear_compressibilities_along_x_y_z_per_TPa": [3.6, 3.6, 6.12], "longitudinal_sound_speed_km_per_s": 4.45, "transverse_sound_speed_km_per_s": 2.41, "mean_sound_speed_km_per_s": 2.69, "debye_temperature_K": 293, "minimum_lattice_thermal_conductivity_W_per_m_K": 0.69}, "measured": ["Measured on CsNdO2 (β-RbScO2 type, P-6m2): density 6.28 g/cm³ (powder)."], "structure": {"cell": {"a": 3.684, "c": 13.791}, "sites": [["Cs", "2c", "1/3", "2/3", 0.25], ["Nd", "2a", 0, 0, 0], ["O", "4f", "1/3", "2/3", 0.5855]], "relaxed_in": "r²SCAN", "starting_structure": "a measured one from the Crystallography Open Database"}, "ground_state": {"method": "r²SCAN", "program": "our DFT code", "energy_above_hull_meV_per_atom": 0, "magnetic_order_without_4f_moments": "none"}, "notes_on_the_results": {"notes": ["The remaining notes are on the crystal's structure and ground state.", "Only estimates put some other structures of this formula higher, so one may still be lower. They rest partly on a stored DFT result in VASP's r²SCAN, shifted by a fit to the scale of our DFT code's r²SCAN, and partly on a structure that a learned potential relaxed, and DFT didn't."]}, "run_times": {"this_property": ["Our DFT code, r²SCAN relaxation in a fixed cell for the elastic constants, 3 runs (8 atoms, 192 k-points): from 8 s (1 step) to 14 s (3 steps) on 4 vCPUs (AMD EPYC), summing to 36 s.", "Our DFT code, r²SCAN relaxation in a fixed cell for the elastic constants, 2 runs (8 atoms, 192 k-points, 3 steps): 9 to 11 s each on 16 vCPUs (AMD EPYC).", "Together these used 7.7 vCPU-minutes."]}}